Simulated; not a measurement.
{"formula": "CdSe", "space_group": "P6_3mc", "property": "point defect", "of": {"defect": "Cd vacancy"}, "method": {"name": "r²SCAN+rVV10 supercell at one k-point, searched from several starting structures in PBEsol, corrected for its size, and set against HSE06's band edges, with the energies of the states that are stable or nearly so from a larger supercell of 96 atoms", "program": "VASP 6.6.1, with our DFT code for the band edges and the permittivity, and pydefect 0.10.1 for the correction", "known_error": "This sort of defect wasn't checked systematically, but donors' levels deeper than 0.1 eV were 0.4 eV from measured ones on average, and anion vacancies' 0.6 eV, and localised holes were up to 0.8 eV too deep; formation energies were 0.5 eV off for Schottky and Frenkel pairs, nearly all in halides, and a like calculation of neutral oxygen vacancies was 0.8 eV off; those tests had no larger supercell."}, "notes": ["Charges from +4 to −2 were calculated, in a supercell of 48 atoms whose images lie 11.1 Å apart. There, at one mean-value k-point, away from Γ, VASP relaxed 39 defect structures with PBEsol, and then, with r²SCAN+rVV10, the best at each charge that the defect held. A relaxation stops, often at its first step in the second functional, once it is predicted to gain under 4 meV more in the first or 8 meV in the second, and that gain is counted. One that runs out of steps may have up to 50 meV left. The size correction (after Kumagai and Oba) uses a static permittivity of 9.4 to 9.9 by axis.", "At a charge of 0 or above, the vacancy's holes can bond the anions around it in many ways. So further starting structures brought those anions together, or moved one towards the empty site. The most promising new structures, if any, were also relaxed in r²SCAN+rVV10, and count where it finds them clearly lower. A still lower one isn't ruled out."], "caution": "Some of these results are doubtful; see the notes after them.", "values": {"host_band_gap_eV": 1.58, "stable_charges": [2, -1, -2], "further_charges_may_be_stable": true, "transition_levels": [{"charges": "+2/-1", "above_valence_band_eV": null, "below_conduction_band_eV": null}, {"charges": "-1/-2", "above_valence_band_eV": 0.84, "below_conduction_band_eV": 0.75, "kind": "hole localised at the defect"}], "formation_energy_with_fermi_level_at_valence_band_top_eV": {"+2": 1.58, "0": 2.32, "-1": 2.59, "-2": 3.43}, "formation_energy_with_fermi_level_in_mid_gap_eV": 1.8, "growth_for_these_energies": {"favours_the_defect": "most", "chemical_potentials_from_elements_at_0_K_eV": {"Cd": -1.45}, "in_equilibrium_with": ["elemental Se"]}, "opposite_growth": {"chemical_potentials_from_elements_at_0_K_eV": {"Cd": 0.0}, "in_equilibrium_with": ["elemental Cd"], "adds_to_formation_energy_eV": 1.45}, "unpaired_electrons": {"+2": 0, "-1": 1, "-2": 0}, "capture_of_a_carrier": {"charge_before": -1, "captures": "electron", "zero_phonon_line_eV": 0.75, "relaxation_energy_eV": 0.4, "mean_phonon_energy_meV": 13, "huang_rhys_factor": 30.9, "classical_barrier_to_nonradiative_capture_eV": 0.08, "emission_peak_if_radiative_eV": 0.35, "emission_width_at_300_K_eV": 0.34}}, "structure": {"cell": {"a": 4.317, "c": 7.042}, "sites": [["Cd", "2b", "1/3", "2/3", 0], ["Se", "2b", "1/3", "2/3", 0.3757]], "relaxed_in": "r²SCAN+rVV10", "starting_structure": "a measured one from the Crystallography Open Database"}, "ground_state": {"method": "r²SCAN+rVV10", "program": "our DFT code", "energy_above_hull_meV_per_atom": 0, "magnetic_order": "none"}, "notes_on_the_results": {"notes": ["Aligned by the mean electrostatic potential, HSE06's valence-band top lies 0.27 eV below r²SCAN+rVV10's, and its conduction-band bottom 0.24 eV above r²SCAN+rVV10's, whose gap is 1.07 eV with the supercell's settings. Unless it is said below, a deep level stays put while those edges move, so its depth changes by that edge's shift.", "With r²SCAN+rVV10, VASP also relaxed the states that are stable or nearly so in a larger supercell, of 96 atoms whose images lie 14.1 Å apart, and corrected them likewise. That changed their energies by +0.02 eV at +2, +0.07 eV at 0, 0.00 eV at −1 with the hole trapped and −0.04 eV at −2. The results include those changes, while the structures, the relaxation that follows a capture and any other state's energy are the first cell's. Counting from the valence-band top, the first cell alone gave (+2/−1) unsettled at 0.34 eV; (−1/−2) at 0.87 eV.", "The level (+2/−1) isn't settled, since if the localised hole comes out too deep, it comes out too near the valence band. The crossing (+2/−2) doesn't depend on that, and lies 0.46 eV above the valence-band top. At the level (−1/−2) the hole is localised on a single Se (one with 3 Cd neighbours). Its energy is taken from the orbital that it empties, in the distorted cell with that orbital filled, since r²SCAN would spread it out, and moves with the valence-band top from r²SCAN to HSE06.", "At a charge of −2, its 4 nearest Se (at first 2.64 Å away) move about 0.25 Å inwards. At a charge of +2, one Se atom nearby moves 3.3 Å, into the empty site, and then has 3 Se at 2.55 to 2.60 Å. At a charge of −1 the defect has the localised hole. 65% of its orbital is on one Se. The Se's 3 bonds to Cd, of 2.59 Å, lengthen by 0.08 Å. The Se moves 0.45 Å relative to those neighbours.", "At a charge of 0 it or the atoms near it can rearrange, but the best such structure that was found misses being stable by 0.07 eV where it comes nearest: one Se atom nearby moves 1.0 Å towards the site, and then has 1 Se at 2.41 Å and 2 Cd at 2.69 Å, while one other Se atom moves 0.9 Å towards the site.", "At a charge of −1 the defect can capture an electron from the conduction-band bottom, which frees 0.75 eV. The atoms then move, by 6.7 amu^½ Å in mass-weighted distance, and give 0.40 eV to phonons, so the emission peaks at 0.35 eV. Of that relaxation, 0.07 eV is the correction for the cell's size, mostly for the ions' polarisation beyond it. The motion and its forces are only those within the cell. By the forces that set off that motion, the phonons' mean energy is 13 meV, and so the Huang–Rhys factor is 31. That makes the band 0.17 eV wide at half its height in the cold, and 0.34 eV at 300 K. The two states' parabolas cross 0.08 eV up, which is the classical barrier to capture without light. Any error in HSE06's gap passes into these energies. Stiff modes rule the phonons' mean energy, so the Huang–Rhys factor is a lower bound. In our tests in GaN, this method's emission peaks were 0.15 to 0.9 eV too low.", "These numbers aren't settled, and are only for information. Counted from the valence-band top, the runs put the level (+2/−1) at 0.34 eV.", "At a charge of +2 it has in effect become Se on Cd's site beside a vacancy of Se. No barrier to that change was calculated, so a plain vacancy may persist, with other levels. Only the nearest neighbours are listed, so longer bonds may be left out.", "The remaining notes are on the crystal's structure and ground state.", "At its size, the gap in r²SCAN+rVV10 is typically 20 to 40% too narrow, by our tests, and can be under half the real one."]}, "run_times": {"this_property": ["Our DFT code, r²SCAN single point, 2 runs (4 atoms): 6 s (108 k-points) and 7 s (486 k-points) on 4 vCPUs (AMD EPYC).", "Our DFT code, r²SCAN single point with band energies, 3 runs (4 atoms): from 5 s (108 k-points, bands at 3 k-points) to 8 s (108 k-points, bands at 64 k-points) on 4 vCPUs (AMD EPYC), summing to 20 s.", "Our DFT code, HSE06 single point (4 atoms, 196 k-points): 13 s on 16 vCPUs (AMD EPYC).", "Our DFT code, r²SCAN DFPT Γ-point phonons, permittivity and Born charges with their ground state (4 atoms, 245 k-points, 700-point k-mesh for the density and further k-points of its own for the field's response): 83 s on 4 vCPUs (AMD EPYC).", "pydefect, finite-size charge corrections, 52 runs: 2 to 4 s each on 4 vCPUs, summing to 2.2 min.", "Its runs, timed or not, include those on the perfect crystal, and any on an element, but not those behind its hull of competing phases."]}}